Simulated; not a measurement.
{"formula": "Sr3B2S6", "space_group": "C2/c", "property": "point defect", "of": {"defect": "Sr vacancy", "site": ["Sr", "4e", 0, 0.0192, 0.25]}, "method": {"name": "r²SCAN supercell at one k-point, searched from several starting structures in PBEsol, corrected for its size, and set against HSE06's band edges", "program": "VASP 6.6.1, with our DFT code for the band edges and the permittivity, and pydefect 0.10.1 for the correction", "known_error": "This sort of defect wasn't checked systematically, but donors' levels deeper than 0.1 eV were 0.4 eV from measured ones on average, and anion vacancies' 0.6 eV, and localised holes were up to 0.8 eV too deep; formation energies were 0.5 eV off for Schottky and Frenkel pairs, nearly all in halides, and a like calculation of neutral oxygen vacancies was 0.8 eV off."}, "notes": ["At a charge of 0 or above, the vacancy's holes can bond the anions around it in many ways. So further starting structures brought those anions together, or moved one towards the empty site. The most promising new structures, if any, were also relaxed in r²SCAN, and count where it finds them clearly lower. A still lower one isn't ruled out.", "The remaining notes are on the crystal's structure and ground state.", "The gap in r²SCAN is typically 20 to 30% too narrow, by our tests."], "caution": "Some of these results are doubtful; see the notes after them.", "values": {"host_band_gap_eV": 3.3, "stable_charges": null, "transition_levels": [{"charges": "+2/+1", "above_valence_band_eV": null, "below_conduction_band_eV": null}, {"charges": "+1/0", "above_valence_band_eV": null, "below_conduction_band_eV": null}, {"charges": "0/-1", "above_valence_band_eV": null, "below_conduction_band_eV": null}, {"charges": "-1/-2", "above_valence_band_eV": 1.21, "below_conduction_band_eV": 2.09, "kind": "hole localised at the defect"}], "formation_energy_with_fermi_level_at_valence_band_top_eV": {"+2": 1.07, "+1": null, "0": 1.45, "-1": 2.23, "-2": 3.45}, "formation_energy_with_fermi_level_in_mid_gap_eV": 0.15, "growth_for_these_energies": {"favours_the_defect": "most", "chemical_potentials_from_elements_at_0_K_eV": {"Sr": -5.0}, "in_equilibrium_with": ["elemental S", "solid BS₂"]}, "opposite_growth": {"chemical_potentials_from_elements_at_0_K_eV": {"Sr": -4.09}, "in_equilibrium_with": ["solid SrS from the Materials Project", "solid B₆S from our own calculations"], "adds_to_formation_energy_eV": 0.91}, "unpaired_electrons": {"+2": 0, "0": 0, "-1": 1, "-2": 0}, "capture_of_a_carrier": {"charge_before": -1, "captures": "electron", "zero_phonon_line_eV": 2.09, "relaxation_energy_eV": 0.75, "mean_phonon_energy_meV": 41, "huang_rhys_factor": 18.5, "classical_barrier_to_nonradiative_capture_eV": 0.59, "emission_peak_if_radiative_eV": 1.34, "emission_width_at_300_K_eV": 0.51}}, "structure": {"cell": {"a": 10.241, "b": 6.646, "c": 15.512, "beta": 102.3}, "sites": [["Sr", "4e", 0, 0.0192, 0.25], ["Sr", "8f", 0.1628, 0.4862, 0.5868], ["B", "8f", 0.1386, 0.3967, 0.8649], ["S", "8f", 0.0744, 0.2027, 0.9294], ["S", "8f", 0.111, 0.3416, 0.3923], ["S", "8f", 0.2218, 0.3069, 0.7801]], "relaxed_in": "r²SCAN", "starting_structure": "a measured one from the Crystallography Open Database"}, "ground_state": {"method": "r²SCAN", "program": "our DFT code", "energy_above_hull_meV_per_atom": 0, "magnetic_order": "none"}, "notes_on_the_results": {"notes": ["Charges from +2 to −2 were calculated, in a supercell of 66 atoms whose images lie 10.2 Å apart. There, at one mean-value k-point, away from Γ, VASP relaxed 32 defect structures with PBEsol, and then, with r²SCAN, the best at each charge that the defect held. A relaxation stops, often at its first step in the second functional, once it is predicted to gain under 4 meV more in the first or 8 meV in the second, and that gain is counted. One that runs out of steps may have up to 50 meV left. The size correction (after Kumagai and Oba) uses a static permittivity of 8.8 to 9.2 by axis. Of two sites it is on the one that is lowest at a charge of −2, by 0.09 eV in PBEsol. Its other charges were started only there, and on another site its levels may differ.", "Aligned by the mean electrostatic potential, HSE06's valence-band top lies 0.43 eV below r²SCAN's, and its conduction-band bottom 0.20 eV above r²SCAN's, whose gap is 2.67 eV with the supercell's settings. Unless it is said below, a deep level stays put while those edges move, so its depth changes by that edge's shift.", "The level (+1/0) isn't settled: at a charge of +1, its electron might trap itself in so polar a crystal, and no distortion that would trap it was calculated. Whatever that state's energy, the charges +2 and 0 cross 0.19 eV above the valence-band top and 3.11 eV below the conduction-band bottom. The charge of 0 may not be stable at all, since the state at a charge of +1 may lie lower. The level (0/−1) isn't settled, since if the localised hole comes out too deep, it comes out too near the valence band. The crossing (0/−2) doesn't depend on that, and lies 1.00 eV above the valence-band top. At the level (−1/−2) the hole is localised on a pair of S that were 3.49 Å apart. Its energy is taken from the orbital that it empties, in the distorted cell with that orbital filled, since r²SCAN would spread it out, and moves with the valence-band top from r²SCAN to HSE06.", "At a charge of −2, its 8 nearest S (at first 3.10 to 3.20 Å away) move about 0.1 Å outwards, and its 2 nearest B (at first 3.43 Å away) move about 0.1 Å outwards. At a charge of 0, one S atom nearby moves 1.4 Å towards the site, and then has 1 B at 1.86 Å and 1 S at 2.13 Å, while one other S atom moves 1.0 Å towards the site. At a charge of +2, one S atom nearby moves 1.5 Å towards the site, and then has 1 B at 1.85 Å and 1 S at 2.12 Å, while 3 other S atoms move 0.9 to 1.5 Å, and 4 atoms have between them formed 2 S–S bonds of 2.12 to 2.15 Å. At a charge of −1 the defect has the localised hole. It is shared by two S, which close from 3.49 to 3.15 Å and hold 50% and 22% of its orbital.", "At a charge of −1 the defect can capture an electron from the conduction-band bottom, which frees 2.09 eV. The atoms then move, by 3.9 amu^½ Å in mass-weighted distance, and give 0.75 eV to phonons, so the emission peaks at 1.34 eV. Of that relaxation, 0.23 eV is the correction for the cell's size, mostly for the ions' polarisation beyond it. The motion and its forces are only those within the cell. By the forces that set off that motion, the phonons' mean energy is 41 meV, and so the Huang–Rhys factor is 18. That makes the band 0.41 eV wide at half its height in the cold, and 0.51 eV at 300 K. The two states' parabolas cross 0.59 eV up, which is the classical barrier to capture without light. Any error in HSE06's gap passes into these energies. Stiff modes rule the phonons' mean energy, so the Huang–Rhys factor is a lower bound. The electron is taken from its band's edge, though by this method it first traps itself in this crystal, by perhaps 0.20 eV, which would lower the zero-phonon line by as much. In our tests in GaN, this method's emission peaks were 0.15 to 0.9 eV too low.", "These further numbers aren't settled. A state at a charge of +1 isn't counted, since this method can't put a further, loosely held hole on the same footing as the trapped first one. If it is counted, then by r²SCAN's own states, at +2, +1, 0, −1 and −2, without the trapped one, (+2/+1) lies 0.14 eV above the valence-band top, and (+1/0) lies 0.24 eV above the valence-band top.", "There is only a bound on the energy at a charge of +1, so the levels on either side aren't settled. By this method a hole also traps itself in the perfect crystal, by 0.27 eV, so no more than the rest of its depth binds it to the defect.", "These numbers aren't settled, and are only for information. The charges that came out stable are +2, 0, −1 and −2. With the Fermi level at the valence-band top, the formation energy came out at 4.12 eV or less at a charge of +1. A bound isn't a run's energy, but that of the next charge with a weakly bound carrier added. Counted from the valence-band top, the runs put the level (+2/0) at 0.19 eV and the level (0/−1) at 0.78 eV.", "With the Fermi level less than 1.58 eV below the conduction-band bottom its energy is below zero, so it would form until it had pushed the Fermi level back.", "The charge −1 is stable by only 0.22 eV, which is within this method's error, so it may not be stable at all. Only the nearest neighbours are listed, so longer bonds may be left out. HSE06 often makes so wide a gap too narrow, by a few tenths of an eV or, in the widest, by over 2 eV, so levels may lie further from one edge or both than is given, and one just inside the true gap may be missed. The edges' error also passes into the formation energies of charged states, and of those with a shallow or localised carrier."]}, "run_times": {"this_property": ["Our DFT code, r²SCAN single point (22 atoms, 24 k-points): 12 s on 4 vCPUs (AMD EPYC).", "Our DFT code, HSE06 single point with band energies (22 atoms, 30 k-points, bands at 4 k-points): 2.3 min on 32 vCPUs (AMD EPYC).", "Our DFT code, r²SCAN single point with band energies (22 atoms, 36 k-points, bands at 4 k-points): 18 s on 4 vCPUs (AMD EPYC).", "Our DFT code, r²SCAN DFPT Γ-point phonons, permittivity and Born charges with their ground state (22 atoms, 32 k-points, further k-points of its own for the field's response): 81 s on 16 vCPUs (AMD EPYC).", "pydefect, finite-size charge corrections, 31 runs: 2 to 5 s each on 4 vCPUs, summing to 87 s.", "Its runs, timed or not, include those on the perfect crystal, and any on an element, but not those behind its hull of competing phases."]}}